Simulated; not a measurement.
{"formula": "Cs2IrO2F4", "space_group": "C2/m", "property": "band gap", "method": {"name": "HSE06, without phonons or spin–orbit coupling", "program": "The DFT code (and the DFT code for the ground state's spin–orbit coupling)", "known_error": "We have no test on such magnets, and in our tests on 44 magnetic insulators of 3d metals HSE06 missed the measured gap by 0.7 eV on average."}, "notes": ["Whether the gap is direct is judged in the zone of the magnetic cell, which is twice as large as the crystal's primitive cell and folds its bands.", "In our tests on eight semiconductors of Ru or Ir, HSE06's gaps were 0.3 eV wider than measured on average, and r²SCAN's were the nearer in six.", "Spin–orbit coupling, which is left out, may change this gap.", "An atomic sphere holds only a third to three quarters of a 4d or 5d ion's spin.", "The remaining notes are on the crystal's structure and ground state.", "r²SCAN can choose the wrong magnetic order, or give one to a crystal that really has none."], "structure": {"cell": {"a": 10.746, "b": 6.318, "c": 4.985, "beta": 90.61}, "sites": [["Cs", "4i", 0.3335, 0, 0.7022], ["Ir", "2a", 0, 0, 0], ["O", "4i", 0.1347, 0, 0.2113], ["F", "8j", 0.0758, 0.2269, 0.7876]], "relaxed_in": "r²SCAN", "starting_structure": "a calculated one from the Alexandria database"}, "values": {"band_gap_eV": 1.81, "gap_type": "indirect, but nearly direct", "least_direct_gap_eV": 1.83, "band_gap_with_spin_orbit_eV": null, "sizes_of_the_largest_moments_within_atomic_spheres_μB": {"Ir": 0.31, "O": 0.22}}, "ground_state": {"method": "r²SCAN", "program": "The DFT code, and the DFT code for spin–orbit coupling, in r²SCAN's locally collinear form", "energy_above_hull_meV_per_atom": 16, "band_gap_eV": 0.37, "band_gap_with_spin_orbit_eV": 0.65, "magnetic_order": "antiferromagnetic"}, "notes_on_the_results": {"notes": ["HSE06 with spin–orbit coupling isn't set up here for magnets. The change that the coupling makes in r²SCAN would leave a gap of 2.09 eV, but what it does to this partly filled shell there needn't hold in HSE06.", "The remaining notes are on the crystal's structure and ground state.", "Spin–orbit coupling takes the ground state's largest spin moment from 0.30 to 0.12 μB.", "The two runs' gaps are 0.66 eV with the coupling and 0.38 eV without it, and the gap that is given adds that change to the ground state's own. The spins' common axis was held where it started, and another may be lower in energy.", "With spin–orbit coupling, Ir's spin density can point many ways within each atom, and r²SCAN has no unique form for that. The run with it takes the locally collinear form, which follows the spin's direction at each point. The gap and Ir's spin can depend strongly on that choice, and on the code. The projected form, which is the DFT code's default and takes only the spin along one axis, tends to give narrower gaps, and the multicollinear form wider ones. None is known to be the most accurate."]}, "run_times": {"this_property": ["HSE06 single point with band energies (18 atoms, 36 k-points, bands at 7 k-points, spin-polarised): 2.4 min on 16 vCPUs (Intel Xeon)."]}}